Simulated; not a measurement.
{"formula": "V3Ge", "space_group": "Pm-3n", "property": "a calculation that gave no result", "of": "the elastic constants, and the bulk, shear and Young's moduli, in a hybrid", "method": {"name": "small strains in a hybrid, starting from the crystal as relaxed in B3LYP", "program": "dft", "in_general": "The crystal is strained slightly along each independent direction, in the hybrid that relaxed it and its own magnetic order. Each cell's atoms are relaxed on a coarse k-mesh, and r²SCAN's change of stress on a fine one corrects for that, except in a magnetic or correlated insulator, or where a strain nearly closes r²SCAN's gap. The moduli are Hill's means at 0 K. The DFT code relaxes the crystal and each strained cell's atoms, and gives the stresses. Our own scripts combine them and fit the constants."}, "notes": ["Its times may leave out other runs that it had begun."], "structure": {"cell": {"a": 4.791}, "sites": [["V", "6c", 0.25, 0, 0.5], ["Ge", "2a", 0, 0, 0]], "relaxed_in": "B3LYP", "starting_structure": "a measured one from the Crystallography Open Database"}, "notes_on_the_results": {"notes": ["The electrons did not reach self-consistency."]}, "run_times": {"this_calculation": ["r²SCAN relaxation in a fixed cell for the elastic constants, 10 runs (16 atoms, 972 k-points, spin-polarised): from 2.2 min (3 steps) to 24 min (7 steps) on 16 vCPUs (AMD EPYC), summing to 2.0 h.", "B3LYP relaxation in a fixed cell for the elastic constants, with its SCF unconverged, 2 runs (16 atoms, 16 k-points, spin-polarised): 59 s to 2.6 min each on 16 vCPUs.", "Together these used 33 vCPU-hours."]}}